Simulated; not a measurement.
{"formula": "La2MgNiBi", "space_group": "P4/mmm", "property": "electric field gradients and quadrupole couplings", "method": {"name": "r²SCAN+rVV10", "program": "our DFT code", "known_error": "In our tests on 74 crystals, 83 quadrupole couplings of various elements lay typically 10% from the measured ones, and within 25% four times in five, though small ones can be far off."}, "notes": ["The gradients are for atoms at rest. Vzz is the tensor's principal value of largest size. A coupling is the size of eQVzz/h, for the isotope's tabulated quadrupole moment Q (Stone, IAEA, INDC(NDS)-0833, 2021, and for Bi arXiv:2503.19488). The gradients are calculated with harder PAW data than usual, which can change the gradients at elements other than Bi by about a tenth.", "Spin–orbit coupling is left out, which can move the gradients at and beside Bi. In our tests it moved some heavy elements' by next to nothing, and Bi's in Bi₂Se₃ by over half.", "The gradient at Ni is less sure than the known error says. In our repeats of gradients over 0.3 × 10²¹ V/m² that passed our other checks, our DFT code's and VASP's sizes differed by over a quarter at 17 of 48 sites of Ni and 12 of 44 of Ir, against 4% of all others."], "caution": "Some of these results are doubtful; see the notes after them.", "structure": {"cell": {"a": 5.29, "c": 4.937}, "sites": [["La", "2e", 0, 0.5, 0.5], ["Mg", "1a", 0, 0, 0], ["Ni", "1b", 0, 0, 0.5], ["Bi", "1c", 0.5, 0.5, 0]], "relaxed_in": "r²SCAN+rVV10", "starting_structure": "a calculated one from the Alexandria database"}, "values": {"sites": {"La": {"Vzz_1e21_V_per_m2": -10.7, "asymmetry": 0.78, "isotope": "139La", "quadrupole_coupling_size_MHz": 53.1, "highest_NQR_line_MHz": 10.6}, "Mg": {"Vzz_1e21_V_per_m2": -5.42, "asymmetry": 0.0, "isotope": "25Mg", "quadrupole_coupling_size_MHz": 26.1, "highest_NQR_line_MHz": 7.82}, "Ni": {"Vzz_1e21_V_per_m2": -16.4, "asymmetry": 0.0, "isotope": "61Ni", "quadrupole_coupling_size_MHz": 64.4, "highest_NQR_line_MHz": 32.2}, "Bi": {"Vzz_1e21_V_per_m2": -3.24, "asymmetry": 0.0, "Vzz_axis": "along c", "isotope": "209Bi", "quadrupole_coupling_size_MHz": 33.1, "highest_NQR_line_MHz": 5.51}}}, "ground_state": {"method": "r²SCAN+rVV10", "program": "our DFT code", "energy_above_hull_meV_per_atom": 81, "magnetic_order": "none"}, "notes_on_the_results": {"notes": ["At Bi, a coarser mesh of k-points changes the gradient by 8%.", "By Löwdin's projections, Bi's p orbital along the axis of Vzz holds 1.27 electrons, and the two across it 1.36 each on average. These counts move charge from anions to cations, so they compare only between sites with like neighbours, and to about 0.03 electron. In our tests an imbalance of under 0.2 electron followed the gradient poorly.", "At La, Mg and Ni, a coarser mesh of k-points may change the gradient by up to a quarter, or by 0.04 × 10²¹ V/m² where it is small."]}, "run_times": {"this_property": ["Our DFT code, r²SCAN+rVV10 single point with electric field gradients (5 atoms, 2,816 k-points, 800 eV cutoff): 40 s on 16 vCPUs (Intel Xeon).", "Our DFT code, r²SCAN+rVV10 single point with electric field gradients (5 atoms, 1,296 k-points, 800 eV cutoff): 2.5 min on 4 vCPUs (Intel Xeon).", "Our DFT code, r²SCAN+rVV10 single point (5 atoms, 640 k-points): 25 s on 4 vCPUs (Intel Xeon).", "Together these used 23 vCPU-minutes."]}}